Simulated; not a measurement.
{"formula": "ZnAs2", "space_group": "P4_32_12", "property": "point defect", "of": {"defect": "C on As's site", "site": ["As", "8b", 0.004, 0.9796, 0.8736]}, "method": {"name": "HSE06 supercell at one k-point, with the atoms held where r²SCAN left them after a search in PBEsol, and corrected for its size", "program": "VASP 6.6.1, with our DFT code for the band gap and the permittivities, and pydefect 0.10.1 for the correction"}, "notes": ["Charges from +1 to −1 were calculated, in a supercell of 96 atoms whose images lie 10.8 Å apart. There, at one mean-value k-point, away from Γ, VASP relaxed nine defect structures with PBEsol, and then, with r²SCAN, the best at each charge that the defect held. A relaxation stops, often at its first step in the second functional, once it is predicted to gain under 4 meV more in the first or 8 meV in the second, and that gain is counted. One that runs out of steps may have up to 50 meV left. The size correction (after Kumagai and Oba) uses a static permittivity of 11.2 to 12.0 by axis. Of two sites it is on the one that is lowest at a charge of −1, by 0.11 eV in PBEsol. Its other charges were started only there, and on another site its levels may differ.", "Only the nearest neighbours are listed, so longer bonds may be left out.", "The remaining notes are on the crystal's structure and ground state.", "The gap in r²SCAN is typically 20 to 30% too narrow, by our tests."], "caution": "Some of these results are doubtful; see the notes after them.", "structure": {"cell": {"a": 5.378, "c": 19.338}, "sites": [["Zn", "8b", 0.14, 0.3498, 0.1983], ["As", "8b", 0.004, 0.9796, 0.8736], ["As", "8b", 0.1728, 0.6886, 0.4455]], "relaxed_in": "r²SCAN", "starting_structure": "a guess, made by putting other elements into another crystal's structure, and relaxing or resizing it with learned potentials"}, "values": {"host_band_gap_eV": 1.73, "stable_charges": [0, -1], "transition_levels": [{"charges": "0/-1", "above_valence_band_eV": null, "below_conduction_band_eV": null}]}, "ground_state": {"method": "r²SCAN", "program": "our DFT code", "energy_above_hull_meV_per_atom": 0, "magnetic_order": "none"}, "notes_on_the_results": {"notes": ["VASP then ran HSE06 on two of the defect's structures and on the perfect cell, with the atoms held. Those are the states that were stable in r²SCAN or might become so, and the hybrid hasn't tested any other charge. The valence-band top is the perfect cell's highest level, moved by r²SCAN's step from its k-point to the true top, and the gap of 1.7 eV is HSE06's by our DFT code.", "A carrier is widely spread in the hybrid. In so small a cell its exchange with itself and the size correction then make its level too deep, so that isn't settled. In our tests such acceptors came out 0.15 to 0.35 eV deeper than measured.", "As the Fermi level rises through the gap, the defect's charge goes from 0 to −1. (0/−1) isn't settled, and came out 0.15 eV above the valence-band top and 1.58 eV below the conduction-band bottom. No positive state was found to be stable in the gap.", "Counting from the valence-band top, the study from r²SCAN's energies, in the same gap, has (0/−1) shallow, about 0.046 eV from the valence-band top by a hydrogen-like model.", "At a charge of −1, it has 2 As at 1.97 to 2.00 Å and 2 Zn at 2.06 Å, where As had 2 As at 2.40 to 2.45 Å and 2 Zn at 2.47 Å. At a charge of 0, with one unpaired electron, it has 2 As at 1.98 Å and 2 Zn at 2.07 Å, where As had 2 As at 2.40 to 2.45 Å and 2 Zn at 2.47 Å.", "At a charge of 0 a carrier has a wide orbital, which in so small a cell gains up to 0.06 eV too much by exchange with itself, so it may be bound that much less.", "Another form of this crystal is 4 meV per atom lower, so this one may be unstable to a distortion that this supercell can't hold."], "on_the_method": {"known_error": "Only two deep acceptors' levels were checked, which were 0.06 and 0.13 eV deeper than measured."}}, "run_times": {"this_property": ["Our DFT code, r²SCAN single point (24 atoms, 18 k-points): 18 s on 4 vCPUs (AMD EPYC).", "Our DFT code, HSE06 single point with band energies (24 atoms, 36 k-points, bands at 2 k-points): 3.9 min on 32 vCPUs (AMD EPYC).", "Our DFT code, r²SCAN single point with band energies (24 atoms, 36 k-points, bands at 4 k-points): 36 s on 4 vCPUs (AMD EPYC).", "Our DFT code, r²SCAN DFPT Γ-point phonons, permittivity and Born charges with their ground state (24 atoms, 50 k-points, 144-point k-mesh for the density and further k-points of its own for the field's response): 5.0 min on 16 vCPUs (AMD EPYC).", "pydefect, finite-size charge corrections, 9 runs: 2 to 3 s each on 4 vCPUs, summing to 20 s.", "Its runs, timed or not, include those on the perfect crystal, and the semilocal search for the defect's structures."]}}